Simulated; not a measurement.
{"formula": "Y2FeIr4Si3", "space_group": "P-4m2", "property": "magnetic ground state among collinear orders", "method": {"name": "r²SCAN", "program": "dft", "known_error": "On metals of V to Ni other than oxides and halides in our tests, it told rightly whether a magnet has a net moment or is an antiferromagnet in 82 of 96, made strong magnets' net moments 14% too large on average, and gave moments to 13 of 22 that have no magnetic order. Its competing phases and elements may have used any of our builds. Put on one zero, their energies agreed within 0.13 meV per atom in nine of ten, but about one magnetic run in fifty ended in another state."}, "notes": ["The moments are spins alone, and a site's is that within a sphere whose radius is about 0.4 of its atom's shortest bond.", "The values with spin–orbit coupling rest on a further run, with no atom moved and the spins started along c. All the others leave it out.", "r²SCAN puts the magnetic metals Cr, Fe and Co too low in energy beside many of their compounds, so one that has been made can seem unstable, most of all where that element is among its competing phases.", "Plain r²SCAN's moments in the antiferromagnetic metals that we tested were about right where the measured ones are large, but 1 to 2 μB too high where those are about 2 μB or less. Plain r²SCAN also gives moments, small or large, to many metals that have no magnetic order."], "caution": "Some of these results are doubtful; see the notes after them.", "values": {"magnetic_order": "antiferromagnetic", "kind_of_order_is_decided_in_this_method": true, "net_moment_μB_per_formula_unit": 0.0, "site_moments_μB": {"Fe": [2.83, -2.83]}, "with_spin_orbit": {"sizes_of_spin_moments_μB": {"Fe": 2.84}}, "without_it_on_the_same_k_points": {"sizes_of_spin_moments_μB": {"Fe": 2.84}}, "list_of_orders": [{"order": "the ground state's order (spins opposed in all of the Fe–Fe pairs at 4.09 Å and all at 9.94 Å)", "energy_meV_per_magnetic_atom": -122}, {"order": "spins opposed in all of the Fe–Fe pairs at 4.09 Å and half at 9.94 Å", "energy_meV_per_magnetic_atom": -110}, {"order": "spins opposed in all of the Fe–Fe pairs at 4.09 Å and none at 9.94 Å", "energy_meV_per_magnetic_atom": -96}, {"order": "spins opposed in half of the Fe–Fe pairs at 4.09 Å and all at 9.94 Å", "energy_meV_per_magnetic_atom": -65}, {"order": "parallel spins", "energy_meV_per_magnetic_atom": 0}]}, "structure": {"cell": {"a": 4.092, "c": 9.913}, "sites": [["Y", "2g", 0, 0.5, 0.2498], ["Fe", "1a", 0, 0, 0], ["Ir", "1c", 0.5, 0.5, 0.5], ["Ir", "1d", 0, 0, 0.5], ["Ir", "2g", 0, 0.5, 0.8676], ["Si", "1b", 0.5, 0.5, 0], ["Si", "2g", 0, 0.5, 0.6298]], "relaxed_in": "r²SCAN", "starting_structure": "a calculated one from the Alexandria database"}, "ground_state": {"method": "r²SCAN", "program": "dft", "energy_above_hull_meV_per_atom": 6}, "notes_on_the_results": {"notes": ["By their coarse meshes of k-points, the list's energies can be several meV off.", "Spins are opposed in all of the Fe–Fe pairs at 4.09 Å and in none at 5.79 Å. The spins form alternating (111) layers, 2.8 Å apart.", "This is the lowest state found from eight collinear starts. The list's distances and energies, per Fe, are from rougher runs with fewer k-points, on the structure relaxed from parallel spins. With the two compared states relaxed and with the full k-points, this state lies 136 meV per Fe below parallel spins. The list leaves out further states, from −45 up."]}}